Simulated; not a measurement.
{"formula": "BeSiN2", "space_group": "Pna2_1", "property": "point defect", "of": {"defect": "Al on Be's site"}, "method": {"name": "HSE06 supercell at one k-point, with the atoms held where r²SCAN left them after a search in PBEsol, and corrected for its size", "program": "VASP 6.6.1, with our DFT code for the band gap and the permittivities, and pydefect 0.10.1 for the correction", "known_error": "Twenty donors' levels were 0.13 eV from measured ones on average, but the eight deeper than 0.1 eV were 0.3 off and the worst 1.2."}, "notes": ["Charges from +1 to −1 were calculated, in a supercell of 128 atoms whose images lie 11.0 Å apart. There, at one mean-value k-point, away from Γ, VASP relaxed eight defect structures with PBEsol, and then, with r²SCAN, the best at each charge that the defect held. A relaxation stops, often at its first step in the second functional, once it is predicted to gain under 4 meV more in the first or 8 meV in the second, and that gain is counted. One that runs out of steps may have up to 50 meV left. The size correction (after Kumagai and Oba) uses a static permittivity of 8.0 to 9.1 by axis.", "Only the nearest neighbours are listed, so longer bonds may be left out.", "The remaining notes are on the crystal's structure and ground state.", "The gap in r²SCAN is typically 20 to 30% too narrow, by our tests."], "caution": "Some of these results are doubtful; see the notes after them.", "structure": {"cell": {"a": 4.971, "b": 5.741, "c": 4.673}, "sites": [["Be", "4a", 0.083, 0.1253, 0], ["Si", "4a", 0.0851, 0.6251, -0.0003], ["N", "4a", 0.0847, 0.1281, 0.3795], ["N", "4a", 0.0791, 0.6221, 0.374]], "relaxed_in": "r²SCAN", "starting_structure": "a measured one from the Crystallography Open Database"}, "values": {"host_band_gap_eV": 6.5, "stable_charges": [1, -1], "further_charges_may_be_stable": true, "transition_levels": [{"charges": "+1/-1", "above_valence_band_eV": 5.59, "below_conduction_band_eV": 0.91}]}, "ground_state": {"method": "r²SCAN", "program": "our DFT code", "energy_above_hull_meV_per_atom": 0, "magnetic_order": "none"}, "notes_on_the_results": {"notes": ["VASP then ran HSE06 on three of the defect's structures and on the perfect cell, with the atoms held. Those are the states that were stable in r²SCAN or might become so, and the hybrid hasn't tested any other charge. The valence-band top is the perfect cell's highest level, moved by r²SCAN's step from its k-point to the true top, and the gap of 6.5 eV is HSE06's by our DFT code.", "As the Fermi level rises through the gap, the defect's charge goes from +1 to −1. (+1/−1) lies 5.59 eV above the valence-band top and 0.91 eV below the conduction-band bottom. It takes more than one electron at once, but there the charge 0 lies 0.10 eV higher, so near that a negative U isn't shown.", "Counting from the valence-band top, the study from r²SCAN's energies, in the same gap, has (+1/−1) at 5.67 eV.", "At a charge of +1, it has 4 N at 1.84 Å, where Be had 4 N at 1.77 Å. At a charge of −1, it has 4 N at 1.85 to 1.99 Å, where Be had 4 N at 1.77 Å.", "HSE06 often makes so wide a gap too narrow, by a few tenths of an eV or, in the widest, by over 2 eV, so levels may lie further from one edge or both than is given, and one just inside the true gap may be missed."]}, "run_times": {"this_property": ["Our DFT code, r²SCAN single point (16 atoms, 72 k-points): 4 s on 4 vCPUs (AMD EPYC).", "Our DFT code, HSE06 single point with band energies (16 atoms, 54 k-points, bands at 3 k-points): 18 s on 16 vCPUs (AMD EPYC).", "Our DFT code, r²SCAN single point with band energies (16 atoms, 180 k-points, bands at 4 k-points): 16 s on 4 vCPUs (AMD EPYC).", "Our DFT code, r²SCAN DFPT Γ-point phonons, permittivity and Born charges with their ground state (16 atoms, 72 k-points, further k-points of its own for the field's response): 11 s on 16 vCPUs (AMD EPYC).", "pydefect, finite-size charge corrections, 9 runs: 2 to 3 s each on 4 vCPUs (Intel Xeon), summing to 20 s.", "Its runs, timed or not, include those on the perfect crystal, and the semilocal search for the defect's structures."]}}